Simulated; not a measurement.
{"formula": "LiTaO3", "space_group": "R3c", "property": "relaxed structure and ground state", "method": {"name": "PBE", "program": "dft", "in_general": "The crystal is relaxed with density functional theory in a plane-wave PAW code, using PBE, a GGA functional, with spin. DFT starts from a learned potential's guess (PET-MAD or PET-OMat) where that lies near the starting structure, and from the starting structure too where the guess goes far. A few collinear magnetic orders are tried wherever a moment survives, and the relaxation keeps the starting symmetry unless such an order lowers it. All this is at 0 K, for perfectly ordered crystals, without zero-point energy, spin–orbit coupling, a Hubbard U or long-range dispersion forces."}, "structure": {"cell": {"a": 5.192, "c": 13.922}, "sites": [["Li", "6a", 0, 0, 0], ["Ta", "6a", 0, 0, 0.218], ["O", "18b", 0.0495, 0.3427, 0.2869]], "relaxed_in": "PBE", "starting_structure": "a measured one from the Crystallography Open Database", "before_relaxation": {"space_group": "R3c", "cell": {"a": 5.154, "c": 13.783}, "sites": [["Li", "6a", 0, 0, 0], ["Ta", "6a", 0, 0, 0.2201], ["O", "18b", 0.0495, 0.3434, 0.289]]}}, "values": {"volume_Å3_per_atom": 10.83, "density_g_per_cm3": 7.23, "formation_energy_eV_per_atom": -2.707, "band_gap_eV": 3.8, "least_direct_gap_eV": 3.82, "magnetic_order": "none"}, "measured": ["Measured at 293 K: a = 5.154 Å and c = 13.783 Å (Hsu et al., Acta Crystallographica B, 1997; COD 2101846). The relaxed volume is 2.5% larger. In the measured cell, the relaxed fractional coordinates put every atom within 0.03 Å of its measured place."], "notes_on_the_results": {"notes": ["Relaxed LiTaO₃: space group R3c, 10 atoms in the primitive cell, 10.83 Å³ per atom, 7.23 g/cm³", "Neighbours: Li has 6 O (3 at 2.07 and 3 at 2.31 Å) [LiO₆ octahedron, uneven bonds, angles 73 to 111°]. Ta has 6 O (3 at 1.92 and 3 at 2.09 Å) [TaO₆ octahedron, angles 82 to 97°]. O has 2 Ta at 1.92 and 2.09 Å and 2 Li at 2.07 and 2.31 Å. The shortest Li–Ta distance is 3.03 Å, Li–Li 3.79 Å and Ta–Ta 3.79 Å.", "Formation energy: −2.707 eV per atom, from bcc Li (space group Im-3m), bcc Ta (space group Im-3m) and O₂ molecules.", "Magnetism: no moments survive from a start with parallel spins.", "Band gap (PBE): 3.80 eV, indirect, from a point near k = (0.03, 0.02, 0.5) to Γ. At their nearest, the two edges' k-points lie 0.23 Å⁻¹ apart. The least direct gap is 3.82 eV, at Γ. Here k is in the reciprocal axes of the conventional cell."]}, "run_times": {"this_calculation": ["PBE single point, 2 runs (10 atoms): 4 s (108 k-points, spin-polarised) and 5 s (7×7×7 k-mesh) on 4 vCPUs (AMD EPYC).", "PBE relaxation (10 atoms, 108 k-points, 9 steps): 7 s on 4 vCPUs (AMD EPYC).", "PBE single point with band energies, 3 runs (10 atoms, 108 k-points): from 3 s (bands at 15 k-points) to 6 s (bands at 66 k-points) on 4 vCPUs (AMD EPYC), summing to 13 s.", "Together these used 1.9 vCPU-minutes."]}}